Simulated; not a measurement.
{"formula": "SrRuGe", "space_group": "P4/nmm", "property": "plasma frequency and Fermi velocity", "method": {"name": "r²SCAN+rVV10", "program": "The DFT code and BoltzTraP2 26.3.1", "known_error": "In our tests on 28 metals, its plasma frequencies missed the measured ones by 13% in the median and were mostly too high, most of all in the magnets Fe and FeSn, at 1.7 and 2.6 times the measured."}, "notes": ["BoltzTraP2 interpolated the bands from 360 irreducible k-points. The sums over the Fermi surface are at 300 K, without spin–orbit coupling. The plasma frequency is Drude's, unscreened. All electrons are taken to have one mean free path λ, which isn't calculated. Correlations that make electrons heavier are left out."], "caution": "Some of these results are doubtful; see the notes after them.", "values": {"plasma_frequency_eV": 1.31, "rms_fermi_velocity_1e5_m_per_s": 2.53, "resistivity_times_mean_free_path_1e-16_ohm_m2": 75.4, "lowest_plasma_frequency_eV": 0.75, "highest_plasma_frequency_eV": 1.51, "resistivity_times_mean_free_path_along_best_axis_1e-16_ohm_m2": 58.0, "resistivity_times_mean_free_path_along_worst_axis_1e-16_ohm_m2": 188}, "structure": {"origin_choice": 2, "cell": {"a": 4.372, "c": 7.138}, "sites": [["Sr", "2c", 0.25, 0.25, 0.3132], ["Ru", "2a", 0.75, 0.25, 0], ["Ge", "2c", 0.25, 0.25, 0.8344]], "relaxed_in": "r²SCAN+rVV10", "starting_structure": "a calculated one from the Open Quantum Materials Database"}, "ground_state": {"method": "r²SCAN+rVV10", "program": "dft", "energy_above_hull_meV_per_atom": 2, "magnetic_order": "none"}, "notes_on_the_results": {"notes": ["The plasma frequency is 1.51 eV in the ab plane and 0.75 along c, with a root mean square of 1.31. On their own k-mesh, these sums have 0.23 states per eV and atom at the Fermi level.", "The resistivity times λ is 58.0 × 10⁻¹⁶ Ω m² in the ab plane and 188 along c, with a harmonic mean of 75.4.", "In this method it has few carriers, whose number rests on a slight overlap of the bands, so these figures are only rough."]}, "run_times": {"this_property": ["r²SCAN+rVV10 single point with band energies, 2 runs (6 atoms, 384 k-points): 12 s (bands at 65 k-points) and 13 s (bands at 147 k-points) on 4 vCPUs (AMD EPYC).", "r²SCAN+rVV10 single point with band energies, 3 runs (6 atoms, 384 k-points): from 7 s to 9 s (both of those: bands at 320 k-points) on 16 vCPUs (AMD EPYC), summing to 24 s.", "BoltzTraP2, band interpolation and Boltzmann transport, 3 runs (6 atoms, 6 bands): from 2 s (65 irreducible k-points) to 4 s (360 irreducible k-points) on 4 vCPUs (Intel Xeon), summing to 8 s.", "Together these used 8.6 vCPU-minutes."]}}